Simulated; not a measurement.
{"material": "amorphous Al₀.₆Y₀.₄O₁.₅ on 3C-SiC", "family": "amorphous insulators on silicon, germanium and other cubic channels", "design": {"channel": "3C-SiC", "host": "Al", "guest": "Y", "share": 0.4, "nitrogen": 0}, "what": "one periodic stack of amorphous Al₀.₆Y₀.₄O₁.₅ and 3C-SiC(001), with two interfaces", "formula": "Al22Y14C60O74Si70", "method": "A stack is periodic, with two abrupt interfaces on 3C-SiC(001), and has no native oxide, interlayer, hydrogen or fixed charge. Both of the channel's faces end in Si. The insulator has just enough extra anions to take the electrons of the faces' cut bonds. The insulator was melted and quenched between the faces by the learned potential PET-MAD, with every mass set to 25 u, under restraints that keep the channel whole, its back bonds free of anions, the anions apart and the film unpolarised. Then r²SCAN relaxed it for up to about eight steps at one k-point, with the channel's inner planes held, and lined up the two sides by the potentials at their atoms. The insulator's edges are medians over 6 cells of the glass alone, which PET-MAD quenched and r²SCAN relaxed. They are from PBE0 with 1/ε∞ of exact exchange, in one snapshot of PET-MAD's zero-point and 300 K vibrations. The channel's edges are HSE06's at r²SCAN's lattice, with the valence edge raised as spin–orbit coupling raises r²SCAN's. The code is our DFT code, but for the channel's lattice and spin–orbit shift and the glass's ε∞, which are VASP's.", "check_against_measurements": {"summary": "This method failed its check, against internal photoemission from one group on 12 channels and photoemission from seven groups on silicon. Between channels, a change in the insulator's conduction edge over the channel's valence edge was 0.68 eV off (root mean square), where 0.5 was allowed and predicting no change gives 0.70. A change of insulator was 0.69 eV off for electrons, against 0.64, and 0.87 for holes, against 0.92. Without silica, both were about twice as far off as predicting no change. Against internal photoemission, the conduction edges of insulators other than silica lay 0.5 eV too low on silicon, on average, and 0.5 eV too high on germanium. Barriers for holes were 0.7 eV too high on average, and Al₂O₃'s and HfO₂'s on silicon 0.9 to 2.3 eV too high. Nine of the alloy channels weren't compared, SiGe among them. The channel's gap, which the barrier for electrons subtracts, is unchecked, as are the density, the permittivity and the bonds.", "properties": {}}, "caveats": ["The potential feels no long-range field, and it sets where the ions near the interface end up, and so the interface's dipole. Melting eight pairs again in r²SCAN moved their mean barriers by up to 0.7 eV, and the standard errors leave that out.", "A stack has a gap if r²SCAN gives it over 0.3 eV at its one k-point. The others are averaged in, and the mean is unsound if they are the majority.", "By our own rule, a cell is partly crystallised if its cations' strongest Bragg peak is over half a perfect crystal's. Glassy ones have 0.15 to 0.4 of it, and some lie between.", "The hybrid's gaps of these glasses can miss those of real films by about 2 eV either way. Silica's is 9.9 eV against a measured 8.9 (Afanas'ev and Stesmans, 2000)."], "this_stack": {"electron_barrier_ev": 3.1, "hole_barrier_ev": 1.315, "r2scan_gap_at_one_k_point_ev": 2.564}, "mean_of_all_stacks": {"electron_barrier_ev": 2.871, "hole_barrier_ev": 1.544, "percent_with_a_gap": 100.0}, "partly_crystallised": false, "strongest_bragg_peak_of_the_cations": 0.236, "mean_atom_of_the_channel_faces": {"bonds_to_insulator_anions": 2.05, "bonds_to_insulator_cations": 0.0, "bonds_along_the_face": 0.0, "share_with_under_four_bonds": 0.0}, "largest_force_left_ev_angstrom": 0.075, "quench_ps": 14.4, "structure_from_learned_potential": {"lattice_angstrom": [[8.708, 4.354, 0.0], [-4.354, 8.708, 0.0], [0.0, 0.0, 29.556]], "sites_fractional": [["Si", 0.0239, 0.9984, 0.4453], ["Si", 0.3032, 0.1014, 0.4378], ["Si", 0.2202, 0.4081, 0.4426], ["Si", 0.5034, 0.501, 0.4346], ["Si", 0.3933, 0.7952, 0.435], ["Si", 0.673, 0.9059, 0.4484], ["Si", 0.5801, 0.197, 0.4368], ["Si", 0.8652, 0.2935, 0.4504], ["Si", 0.8056, 0.6175, 0.4494], ["Si", 0.1129, 0.7011, 0.4345], ["C", 0.2502, 0.2538, 0.405], ["C", 0.3489, 0.9501, 0.4024], ["C", 0.452, 0.6504, 0.4006], ["C", 0.5462, 0.3486, 0.4012], ["C", 0.6432, 0.0471, 0.4052], ["C", 0.7511, 0.7599, 0.4096], ["C", 0.8488, 0.4529, 0.4118], ["C", 0.9449, 0.1496, 0.4119], ["C", 0.0564, 0.8547, 0.4037], ["C", 0.1566, 0.5465, 0.4028], ["Si", 0.0954, 0.2023, 0.3702], ["Si", 0.2004, 0.9016, 0.366], ["Si", 0.3013, 0.5989, 0.3655], ["Si", 0.3967, 0.3001, 0.366], ["Si", 0.4997, 0.9987, 0.3666], ["Si", 0.606, 0.7035, 0.368], ["Si", 0.7029, 0.4012, 0.3687], ["Si", 0.7991, 0.0979, 0.3701], ["Si", 0.8997, 0.8036, 0.3695], ["Si", 0.9988, 0.4976, 0.37], ["C", 0.15, 0.05, 0.3315], ["C", 0.45, 0.15, 0.3315], ["C", 0.35, 0.45, 0.3315], ["C", 0.65, 0.55, 0.3315], ["C", 0.55, 0.85, 0.3315], ["C", 0.85, 0.95, 0.3315], ["C", 0.75, 0.25, 0.3315], ["C", 0.05, 0.35, 0.3315], ["C", 0.95, 0.65, 0.3315], ["C", 0.25, 0.75, 0.3315], ["Si", 0.0, 0.0, 0.2946], ["Si", 0.3, 0.1, 0.2946], ["Si", 0.2, 0.4, 0.2946], ["Si", 0.5, 0.5, 0.2946], ["Si", 0.4, 0.8, 0.2946], ["Si", 0.7, 0.9, 0.2946], ["Si", 0.6, 0.2, 0.2946], ["Si", 0.9, 0.3, 0.2946], ["Si", 0.8, 0.6, 0.2946], ["Si", 0.1, 0.7, 0.2946], ["C", 0.25, 0.25, 0.2578], ["C", 0.35, 0.95, 0.2578], ["C", 0.45, 0.65, 0.2578], ["C", 0.55, 0.35, 0.2578], ["C", 0.65, 0.05, 0.2578], ["C", 0.75, 0.75, 0.2578], ["C", 0.85, 0.45, 0.2578], ["C", 0.95, 0.15, 0.2578], ["C", 0.05, 0.85, 0.2578], ["C", 0.15, 0.55, 0.2578], ["Si", 0.1, 0.2, 0.221], ["Si", 0.2, 0.9, 0.221], ["Si", 0.3, 0.6, 0.221], ["Si", 0.4, 0.3, 0.221], ["Si", 0.5, 1.0, 0.221], ["Si", 0.6, 0.7, 0.221], ["Si", 0.7, 0.4, 0.221], ["Si", 0.8, 0.1, 0.221], ["Si", 0.9, 0.8, 0.221], ["Si", 1.0, 0.5, 0.221], ["C", 0.15, 0.05, 0.1841], ["C", 0.45, 0.15, 0.1841], ["C", 0.35, 0.45, 0.1841], ["C", 0.65, 0.55, 0.1841], ["C", 0.55, 0.85, 0.1841], ["C", 0.85, 0.95, 0.1841], ["C", 0.75, 0.25, 0.1841], ["C", 0.05, 0.35, 0.1841], ["C", 0.95, 0.65, 0.1841], ["C", 0.25, 0.75, 0.1841], ["Si", 0.0, 0.0, 0.1473], ["Si", 0.3, 0.1, 0.1473], ["Si", 0.2, 0.4, 0.1473], ["Si", 0.5, 0.5, 0.1473], ["Si", 0.4, 0.8, 0.1473], ["Si", 0.7, 0.9, 0.1473], ["Si", 0.6, 0.2, 0.1473], ["Si", 0.9, 0.3, 0.1473], ["Si", 0.8, 0.6, 0.1473], ["Si", 0.1, 0.7, 0.1473], ["C", 0.25, 0.25, 0.1105], ["C", 0.35, 0.95, 0.1105], ["C", 0.45, 0.65, 0.1105], ["C", 0.55, 0.35, 0.1105], ["C", 0.65, 0.05, 0.1105], ["C", 0.75, 0.75, 0.1105], ["C", 0.85, 0.45, 0.1105], ["C", 0.95, 0.15, 0.1105], ["C", 0.05, 0.85, 0.1105], ["C", 0.15, 0.55, 0.1105], ["Si", 0.0997, 0.202, 0.0745], ["Si", 0.199, 0.9025, 0.0702], ["Si", 0.2999, 0.5998, 0.0731], ["Si", 0.4007, 0.2947, 0.0748], ["Si", 0.4961, 0.9962, 0.0718], ["Si", 0.5985, 0.6991, 0.073], ["Si", 0.7003, 0.3993, 0.0753], ["Si", 0.8003, 0.1011, 0.0738], ["Si", 0.9024, 0.805, 0.0726], ["Si", 0.999, 0.5044, 0.0749], ["C", 0.1495, 0.0601, 0.0349], ["C", 0.4477, 0.1475, 0.0358], ["C", 0.3519, 0.444, 0.039], ["C", 0.6528, 0.5458, 0.0378], ["C", 0.5439, 0.8442, 0.032], ["C", 0.8527, 0.9558, 0.0342], ["C", 0.7479, 0.253, 0.038], ["C", 0.0472, 0.3553, 0.0391], ["C", 0.9509, 0.6532, 0.036], ["C", 0.2473, 0.7477, 0.0301], ["Si", 0.9941, 0.0397, 0.9971], ["Si", 0.2956, 0.1183, 0.9958], ["Si", 0.2004, 0.3968, 0.0045], ["Si", 0.5078, 0.4746, 0.0038], ["Si", 0.4046, 0.7614, 0.9916], ["Si", 0.7002, 0.9011, 0.9998], ["Si", 0.6019, 0.1917, 0.0015], ["Si", 0.8937, 0.3186, 0.0037], ["Si", 0.7969, 0.6079, 0.0021], ["Si", 0.0964, 0.6806, 0.9948], ["O", 0.9971, 0.3422, 0.7023], ["O", 0.3661, 0.7829, 0.937], ["O", 0.7419, 0.0888, 0.5745], ["Y", 0.7285, 0.315, 0.5548], ["O", 0.1517, 0.7565, 0.7431], ["O", 0.6312, 0.5467, 0.4672], ["O", 0.1702, 0.056, 0.4673], ["O", 0.3405, 0.0301, 0.9534], ["O", 0.8938, 0.3529, 0.6079], ["O", 0.1653, 0.92, 0.6331], ["Y", 0.0069, 0.1389, 0.7365], ["Al", 0.861, 0.9945, 0.5392], ["O", 0.5098, 0.9813, 0.6358], ["O", 0.5712, 0.7829, 0.5594], ["Y", 0.0639, 0.5476, 0.7252], ["O", 0.6157, 0.4742, 0.8037], ["Al", 0.3506, 0.8954, 0.6245], ["Al", 0.6728, 0.702, 0.7016], ["O", 0.4441, 0.1441, 0.4668], ["O", 0.8291, 0.6814, 0.7356], ["O", 0.0042, 0.5701, 0.5543], ["O", 0.1753, 0.9013, 0.8748], ["Al", 0.8454, 0.8674, 0.7371], ["O", 0.6503, 0.2377, 0.8579], ["Y", 0.8733, 0.5965, 0.6152], ["Y", 0.2377, 0.6118, 0.5391], ["O", 0.4992, 0.4999, 0.8917], ["O", 0.894, 0.96, 0.7843], ["O", 0.0223, 0.0836, 0.5587], ["Al", 0.5421, 0.6482, 0.6024], ["O", 0.0301, 0.5447, 0.8008], ["O", 0.7031, 0.2537, 0.4681], ["Al", 0.4274, 0.4013, 0.5791], ["O", 0.5464, 0.041, 0.7876], ["O", 0.8035, 0.4637, 0.8701], ["Y", 0.8031, 0.6016, 0.8095], ["O", 0.2144, 0.5779, 0.876], ["O", 0.3279, 0.8086, 0.6832], ["O", 0.0206, 0.2384, 0.802], ["Al", 0.1454, 0.8886, 0.696], ["O", 0.7053, 0.982, 0.4963], ["Al", 0.6215, 0.6403, 0.5247], ["O", 0.4143, 0.82, 0.7682], ["Y", 0.5288, 0.0157, 0.5514], ["O", 0.4945, 0.479, 0.6294], ["Y", 0.4464, 0.0049, 0.724], ["O", 0.395, 0.2846, 0.815], ["Al", 0.5093, 0.8727, 0.8192], ["O", 0.5146, 0.2571, 0.5602], ["O", 0.653, 0.0487, 0.9741], ["Y", 0.1892, 0.7361, 0.8197], ["O", 0.4521, 0.0096, 0.8643], ["O", 0.6852, 0.8056, 0.8239], ["Al", 0.3562, 0.6725, 0.7351], ["O", 0.319, 0.9794, 0.5687], ["O", 0.7482, 0.751, 0.974], ["Al", 0.838, 0.8932, 0.8367], ["O", 0.2568, 0.7394, 0.4636], ["O", 0.1419, 0.3976, 0.4891], ["O", 0.523, 0.8363, 0.4668], ["O", 0.3237, 0.539, 0.781], ["O", 0.5563, 0.3363, 0.975], ["Al", 0.6246, 0.4177, 0.8621], ["Al", 0.5539, 0.4466, 0.6856], ["Al", 0.463, 0.4135, 0.7766], ["O", 0.8881, 0.0001, 0.8805], ["O", 0.9859, 0.6543, 0.4662], ["O", 0.6984, 0.5387, 0.5691], ["O", 0.0525, 0.9698, 0.9538], ["O", 0.7362, 0.4547, 0.6755], ["O", 0.2768, 0.5467, 0.6961], ["O", 0.9461, 0.7522, 0.858], ["Al", 0.1385, 0.9509, 0.5735], ["O", 0.7835, 0.6929, 0.5003], ["Al", 0.5094, 0.1524, 0.8331], ["O", 0.3693, 0.4601, 0.4633], ["Al", 0.3839, 0.6318, 0.8946], ["O", 0.9431, 0.9308, 0.4866], ["O", 0.063, 0.6458, 0.6535], ["Al", 0.3347, 0.9336, 0.9019], ["O", 0.9603, 0.9223, 0.6957], ["Y", 0.0658, 0.316, 0.5562], ["O", 0.9339, 0.1863, 0.9733], ["O", 0.9053, 0.307, 0.5034], ["Al", 0.2431, 0.6546, 0.6517], ["Al", 0.0187, 0.88, 0.9043], ["O", 0.25, 0.4156, 0.58], ["O", 0.6775, 0.8844, 0.7123], ["Al", 0.8526, 0.3172, 0.6669], ["Y", 0.7497, 0.9684, 0.6413], ["O", 0.4037, 0.7599, 0.8531], ["O", 0.808, 0.1493, 0.6793], ["O", 0.4615, 0.6073, 0.9752], ["O", 0.8732, 0.8375, 0.5725], ["O", 0.1521, 0.5287, 0.9739], ["O", 0.4936, 0.3282, 0.7245], ["O", 0.0603, 0.3365, 0.8881], ["O", 0.8531, 0.4647, 0.9735], ["O", 0.3494, 0.7076, 0.6061], ["Y", 0.1863, 0.3806, 0.8289], ["Y", 0.9995, 0.54, 0.9034], ["O", 0.2444, 0.2665, 0.9741], ["O", 0.2113, 0.0434, 0.7214], ["O", 0.678, 0.7139, 0.642], ["O", 0.0324, 0.7273, 0.946], ["Y", 0.8909, 0.2221, 0.862], ["Al", 0.9535, 0.7324, 0.5278], ["O", 0.4613, 0.5512, 0.5434], ["O", 0.1218, 0.8022, 0.5398], ["O", 0.5304, 0.6077, 0.7169]]}, "structure_after_r2scan": {"lattice_angstrom": [[8.708, 4.354, 0.0], [-4.354, 8.708, 0.0], [0.0, 0.0, 29.556]], "sites_fractional": [["Si", 0.0251, 0.9974, 0.4457], ["Si", 0.3041, 0.1014, 0.438], ["Si", 0.2195, 0.4073, 0.4431], ["Si", 0.5024, 0.5011, 0.4349], ["Si", 0.3945, 0.7957, 0.4356], ["Si", 0.6739, 0.905, 0.4489], ["Si", 0.5813, 0.1975, 0.4375], ["Si", 0.8686, 0.2882, 0.4508], ["Si", 0.8083, 0.6151, 0.4501], ["Si", 0.1147, 0.7013, 0.4356], ["C", 0.2507, 0.2537, 0.4051], ["C", 0.3494, 0.95, 0.4026], ["C", 0.4523, 0.6507, 0.4009], ["C", 0.5465, 0.3488, 0.4017], ["C", 0.644, 0.0471, 0.4057], ["C", 0.7522, 0.7586, 0.4105], ["C", 0.8504, 0.4507, 0.4127], ["C", 0.9457, 0.1476, 0.4115], ["C", 0.0574, 0.8537, 0.4041], ["C", 0.157, 0.5466, 0.4033], ["Si", 0.0959, 0.2017, 0.3704], ["Si", 0.2007, 0.9014, 0.3664], ["Si", 0.3016, 0.5989, 0.3659], ["Si", 0.3972, 0.3007, 0.3664], ["Si", 0.5002, 0.9988, 0.367], ["Si", 0.6063, 0.7033, 0.3685], ["Si", 0.7033, 0.4006, 0.3693], ["Si", 0.7993, 0.0975, 0.3704], ["Si", 0.9005, 0.8032, 0.3701], ["Si", 0.9994, 0.4975, 0.3705], ["C", 0.15, 0.05, 0.3315], ["C", 0.45, 0.15, 0.3315], ["C", 0.35, 0.45, 0.3315], ["C", 0.65, 0.55, 0.3315], ["C", 0.55, 0.85, 0.3315], ["C", 0.85, 0.95, 0.3315], ["C", 0.75, 0.25, 0.3315], ["C", 0.05, 0.35, 0.3315], ["C", 0.95, 0.65, 0.3315], ["C", 0.25, 0.75, 0.3315], ["Si", 0.0, 0.0, 0.2946], ["Si", 0.3, 0.1, 0.2946], ["Si", 0.2, 0.4, 0.2946], ["Si", 0.5, 0.5, 0.2946], ["Si", 0.4, 0.8, 0.2946], ["Si", 0.7, 0.9, 0.2946], ["Si", 0.6, 0.2, 0.2946], ["Si", 0.9, 0.3, 0.2946], ["Si", 0.8, 0.6, 0.2946], ["Si", 0.1, 0.7, 0.2946], ["C", 0.25, 0.25, 0.2578], ["C", 0.35, 0.95, 0.2578], ["C", 0.45, 0.65, 0.2578], ["C", 0.55, 0.35, 0.2578], ["C", 0.65, 0.05, 0.2578], ["C", 0.75, 0.75, 0.2578], ["C", 0.85, 0.45, 0.2578], ["C", 0.95, 0.15, 0.2578], ["C", 0.05, 0.85, 0.2578], ["C", 0.15, 0.55, 0.2578], ["Si", 0.1, 0.2, 0.221], ["Si", 0.2, 0.9, 0.221], ["Si", 0.3, 0.6, 0.221], ["Si", 0.4, 0.3, 0.221], ["Si", 0.5, 1.0, 0.221], ["Si", 0.6, 0.7, 0.221], ["Si", 0.7, 0.4, 0.221], ["Si", 0.8, 0.1, 0.221], ["Si", 0.9, 0.8, 0.221], ["Si", 1.0, 0.5, 0.221], ["C", 0.15, 0.05, 0.1841], ["C", 0.45, 0.15, 0.1841], ["C", 0.35, 0.45, 0.1841], ["C", 0.65, 0.55, 0.1841], ["C", 0.55, 0.85, 0.1841], ["C", 0.85, 0.95, 0.1841], ["C", 0.75, 0.25, 0.1841], ["C", 0.05, 0.35, 0.1841], ["C", 0.95, 0.65, 0.1841], ["C", 0.25, 0.75, 0.1841], ["Si", 0.0, 0.0, 0.1473], ["Si", 0.3, 0.1, 0.1473], ["Si", 0.2, 0.4, 0.1473], ["Si", 0.5, 0.5, 0.1473], ["Si", 0.4, 0.8, 0.1473], ["Si", 0.7, 0.9, 0.1473], ["Si", 0.6, 0.2, 0.1473], ["Si", 0.9, 0.3, 0.1473], ["Si", 0.8, 0.6, 0.1473], ["Si", 0.1, 0.7, 0.1473], ["C", 0.25, 0.25, 0.1105], ["C", 0.35, 0.95, 0.1105], ["C", 0.45, 0.65, 0.1105], ["C", 0.55, 0.35, 0.1105], ["C", 0.65, 0.05, 0.1105], ["C", 0.75, 0.75, 0.1105], ["C", 0.85, 0.45, 0.1105], ["C", 0.95, 0.15, 0.1105], ["C", 0.05, 0.85, 0.1105], ["C", 0.15, 0.55, 0.1105], ["Si", 0.0999, 0.2007, 0.0745], ["Si", 0.1991, 0.9012, 0.0703], ["Si", 0.3002, 0.5992, 0.0729], ["Si", 0.4008, 0.294, 0.0749], ["Si", 0.4965, 0.9951, 0.0719], ["Si", 0.5987, 0.6982, 0.0729], ["Si", 0.7007, 0.3986, 0.0753], ["Si", 0.8007, 0.1002, 0.0738], ["Si", 0.9026, 0.8037, 0.0726], ["Si", 0.9994, 0.5032, 0.0748], ["C", 0.1493, 0.0578, 0.0354], ["C", 0.4478, 0.1461, 0.0365], ["C", 0.3523, 0.4428, 0.0397], ["C", 0.6532, 0.5446, 0.0382], ["C", 0.5439, 0.843, 0.0326], ["C", 0.8528, 0.9543, 0.0349], ["C", 0.7483, 0.2518, 0.0385], ["C", 0.0477, 0.3534, 0.0397], ["C", 0.9513, 0.6516, 0.0365], ["C", 0.2475, 0.7466, 0.0303], ["Si", 0.9947, 0.0355, 0.9976], ["Si", 0.296, 0.115, 0.9969], ["Si", 0.2016, 0.3939, 0.0054], ["Si", 0.5081, 0.4733, 0.0046], ["Si", 0.4053, 0.761, 0.992], ["Si", 0.7005, 0.8995, 0.0006], ["Si", 0.6018, 0.1903, 0.0024], ["Si", 0.8947, 0.3158, 0.0043], ["Si", 0.7976, 0.6057, 0.0025], ["Si", 0.0968, 0.6777, 0.9952], ["O", 0.0028, 0.3199, 0.7041], ["O", 0.3733, 0.7794, 0.937], ["O", 0.7501, 0.0698, 0.5766], ["Y", 0.7347, 0.2928, 0.5553], ["O", 0.1621, 0.7347, 0.7447], ["O", 0.63, 0.5448, 0.4677], ["O", 0.1714, 0.0571, 0.4676], ["O", 0.3405, 0.0239, 0.9551], ["O", 0.9007, 0.3294, 0.6092], ["O", 0.1749, 0.8973, 0.6345], ["Y", 0.0201, 0.1169, 0.7375], ["Al", 0.8706, 0.9794, 0.5407], ["O", 0.5178, 0.9571, 0.6377], ["O", 0.5777, 0.7617, 0.5612], ["Y", 0.0724, 0.525, 0.727], ["O", 0.6248, 0.458, 0.8052], ["Al", 0.3594, 0.8705, 0.6254], ["Al", 0.6806, 0.6814, 0.7031], ["O", 0.4445, 0.1452, 0.4668], ["O", 0.838, 0.6609, 0.7367], ["O", 0.0094, 0.5485, 0.5566], ["O", 0.1815, 0.8923, 0.8758], ["Al", 0.8557, 0.8473, 0.7375], ["O", 0.6592, 0.2234, 0.8598], ["Y", 0.8794, 0.5682, 0.6178], ["Y", 0.244, 0.5888, 0.5382], ["O", 0.5128, 0.4919, 0.8941], ["O", 0.9035, 0.9403, 0.7848], ["O", 0.0322, 0.0649, 0.5616], ["Al", 0.5492, 0.6248, 0.6038], ["O", 0.0392, 0.5266, 0.8036], ["O", 0.7051, 0.2526, 0.4691], ["Al", 0.4335, 0.3794, 0.5808], ["O", 0.5543, 0.0234, 0.789], ["O", 0.8121, 0.45, 0.8713], ["Y", 0.8117, 0.5857, 0.8105], ["O", 0.2252, 0.5645, 0.8779], ["O", 0.3357, 0.7836, 0.6843], ["O", 0.0353, 0.2185, 0.803], ["Al", 0.1565, 0.8656, 0.6971], ["O", 0.7103, 0.974, 0.4976], ["Al", 0.6282, 0.6198, 0.5265], ["O", 0.4265, 0.8005, 0.7684], ["Y", 0.5364, 0.9944, 0.5527], ["O", 0.5011, 0.4565, 0.6312], ["Y", 0.4581, 0.984, 0.7239], ["O", 0.4062, 0.2704, 0.8176], ["Al", 0.518, 0.856, 0.8196], ["O", 0.5216, 0.2345, 0.5629], ["O", 0.6526, 0.0473, 0.9756], ["Y", 0.1988, 0.7207, 0.8206], ["O", 0.4614, 0.9964, 0.8664], ["O", 0.6932, 0.7888, 0.8256], ["Al", 0.3642, 0.6527, 0.7358], ["O", 0.3274, 0.956, 0.5701], ["O", 0.7484, 0.7497, 0.9754], ["Al", 0.8457, 0.8778, 0.8372], ["O", 0.2586, 0.7397, 0.4642], ["O", 0.1453, 0.3958, 0.4905], ["O", 0.5228, 0.8382, 0.4677], ["O", 0.3327, 0.5214, 0.7827], ["O", 0.5562, 0.3345, 0.9764], ["Al", 0.6332, 0.404, 0.8637], ["Al", 0.5625, 0.4238, 0.687], ["Al", 0.4725, 0.3971, 0.778], ["O", 0.8931, 0.9872, 0.8807], ["O", 0.9897, 0.6513, 0.4675], ["O", 0.7053, 0.5166, 0.5705], ["O", 0.051, 0.9622, 0.9547], ["O", 0.7443, 0.429, 0.6768], ["O", 0.2841, 0.5236, 0.6978], ["O", 0.9551, 0.739, 0.8588], ["Al", 0.1467, 0.9296, 0.5751], ["O", 0.7899, 0.6756, 0.503], ["Al", 0.5198, 0.1366, 0.8343], ["O", 0.3684, 0.4617, 0.464], ["Al", 0.3944, 0.6217, 0.8953], ["O", 0.9487, 0.9291, 0.4874], ["O", 0.0698, 0.6214, 0.6553], ["Al", 0.3384, 0.929, 0.9032], ["O", 0.9727, 0.9005, 0.697], ["Y", 0.0722, 0.2976, 0.5572], ["O", 0.9353, 0.1825, 0.9745], ["O", 0.9141, 0.2859, 0.5036], ["Al", 0.2501, 0.628, 0.6525], ["Al", 0.0239, 0.87, 0.9049], ["O", 0.256, 0.3954, 0.5814], ["O", 0.6876, 0.8632, 0.7133], ["Al", 0.8606, 0.2914, 0.6681], ["Y", 0.7587, 0.9442, 0.6416], ["O", 0.411, 0.7451, 0.8528], ["O", 0.8158, 0.1241, 0.6803], ["O", 0.4614, 0.6058, 0.9764], ["O", 0.8803, 0.8216, 0.5737], ["O", 0.1534, 0.5253, 0.9751], ["O", 0.5022, 0.308, 0.7267], ["O", 0.0669, 0.3238, 0.8893], ["O", 0.8539, 0.4616, 0.9746], ["O", 0.3571, 0.6834, 0.6075], ["Y", 0.196, 0.364, 0.8306], ["Y", 0.0085, 0.5295, 0.9031], ["O", 0.2459, 0.2632, 0.9755], ["O", 0.2238, 0.0203, 0.7226], ["O", 0.6858, 0.6901, 0.6435], ["O", 0.0333, 0.7204, 0.9461], ["Y", 0.9005, 0.2093, 0.8622], ["Al", 0.959, 0.7104, 0.5309], ["O", 0.4683, 0.5288, 0.5454], ["O", 0.1275, 0.7806, 0.5416], ["O", 0.539, 0.5854, 0.7182]]}, "definitions": "The barrier for holes is the channel's valence edge less the insulator's, and that for electrons is the insulator's conduction edge less the channel's. By our own rule, the glass's valence edge passes over one filled level for every 20 anions, which in oxides usually puts it 0.2 to 0.7 eV under the highest, and with nitrogen can put it further. Its conduction edge passes over up to as many empty levels that are spread over fewer than ten atoms.", "run_times": ["r²SCAN and HSE06 on the channel's crystal in our DFT code (8 atoms): 9 s on 16 vCPUs (AMD EPYC).", "melt, quench and vibrations of the glass with PET-MAD, 6 runs (110 atoms): 780 to 2,327 s each on 4 vCPUs (AMD EPYC, Intel Xeon).", "r²SCAN relaxation of the glass in our DFT code, 6 runs (110 atoms): 88 to 298 s each on 16 vCPUs (AMD EPYC, Intel Xeon).", "levels of the glass in our DFT code, once with HSE06 and twice with dielectric-dependent PBE0, 6 runs (110 atoms): 151 to 569 s each on 16 vCPUs (AMD EPYC).", "melt and quench of the insulator on the channel with PET-MAD, 10 runs (240 atoms): 718 to 1,574 s each on 16 vCPUs (AMD EPYC, Intel Xeon).", "r²SCAN relaxation of the stack in our DFT code, 10 runs (240 atoms): 72 to 208 s each on 16 vCPUs (AMD EPYC, Intel Xeon)."]}